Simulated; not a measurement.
{"material": "amorphous Si₅₀Al₃₂Li₁₈ oxide", "family": "silicate glasses and oxynitrides", "design": {"base": "Si", "second": "Al", "second_percent": 32, "third": "Li", "third_percent": 18, "fourth": null, "fourth_percent": 0, "nitrogen": 0}, "nominal_atomic_percent": {"Al": 12.45, "Li": 7.0, "O": 61.09, "Si": 19.46}, "method": "One cell of this glass, which learned potentials quenched from the melt and DFT then relaxed. One cell's values scatter about the glass's. Springs kept the hot anions from pairing. So fast a quench leaves more disorder than a real glass has, and the composition may really crystallise or unmix. VASP then calculated the cells in r²SCAN+rVV10 at one k-point, without spin. A cell counts as relaxed if no force is over 0.15 eV/Å. A learned potential proposes how the ions follow a strain or a field, and directions in which it slides are pinned. That can leave one cell's modulus a fifth too high. The moduli are Voigt's averages, an upper bound. Neighbours are counted within 1.32 times the cation's usual distance to its three nearest anions, and their means are over the cations. The mean bond length averages each kind of bond's median. The formation energy is from the elements' crystals and molecules, whose runs had their own cutoff and k-meshes, with no correction. The electrons' responses are plain r²SCAN's. The spectrum is of independent electrons on a finer mesh, with the empty bands raised by HSE06's shift. Tauc's line is fitted where α is 30,000 to 200,000 per cm, and no gap is given where it ends well below the cells' lowest transitions. The index is at 633 nm, from ε∞ in a finite field, with that spectrum's dispersion.", "check_against_measurements": {"summary": "Against measurements on dense films and bulk glasses of oxides and oxynitrides, this method's mean error, and its root-mean-square error in a change, were: density 1% low and 5% (45 cases); Young's modulus 18% low and 21% (29 cases); index 1% high and 3% (34 cases); dielectric constant κ 3% low and 37% (76 cases); Tauc gap 13% low and 23% (31 cases, and 1 with no value). Over amorphous materials of all sorts, they were 1% high and 2% for 50 bond lengths, and 1% high and 13% for 53 coordination numbers. No formation energy or thermal conductivity was compared.", "properties": {"density": {"bar": "met", "least_change_taken_as_resolved": "12%"}, "Young's modulus": {"bar": "missed, with an error in a change of 21% (23% among films), against a bar of 11% and 64% for predicting no change", "least_change_taken_as_resolved": "26%"}, "refractive index": {"bar": "missed, with an error in a change of 4.1% among films, against a bar of 3.5% and 19% for predicting no change", "least_change_taken_as_resolved": "7%"}, "dielectric constant κ": {"bar": "missed, with an error in a change of 37% (45% among films), against a bar of 15% and 90% for predicting no change", "least_change_taken_as_resolved": "45%"}, "Tauc gap": {"bar": "missed, with an error in a change of 23%, against a bar of 9% and 39% for predicting no change", "least_change_taken_as_resolved": "26%"}, "mean bond length": {"bar": "missed, with an error in a change of 2.7% among films, against a bar of 2% and 22% for predicting no change", "least_change_taken_as_resolved": "4%"}, "mean coordination number": {"bar": "missed, with an error in a change of 13% (15% among films), against a bar of 10% and 69% for predicting no change", "least_change_taken_as_resolved": "17%"}}}, "atoms_in_the_cell": {"Al": 13, "Li": 7, "O": 63, "Si": 20}, "density_g_per_cm3": 2.619, "youngs_modulus_gpa": 80.81, "mean_coordination": 4.1, "mean_bond_length_angstrom": 1.752, "formation_energy_ev_per_atom": -2.982, "bulk_modulus_gpa": 55.729, "shear_modulus_gpa": 32.11, "failures": [], "structure_from_the_learned_potential": {"cubic_cell_side_angstrom": 10.821, "positions_angstrom": {"Al": [[5.357, 0.819, 6.194], [1.478, 7.589, 5.451], [1.291, 6.231, 8.442], [2.231, 2.145, 6.436], [6.689, 4.718, 5.092], [7.48, 3.219, 7.818], [3.825, 6.075, 3.01], [2.374, 7.229, 0.263], [9.303, 3.497, 3.71], [3.678, 9.69, 3.983], [0.742, 6.428, 2.391], [3.437, 4.393, 10.13], [3.533, 9.337, 6.784]], "Li": [[10.263, 1.241, 6.032], [0.056, 9.682, 7.298], [10.34, 4.021, 0.682], [1.69, 1.962, 10.435], [1.513, 5.045, 5.94], [7.447, 6.094, 7.747], [4.605, 8.202, 8.998]], "O": [[1.886, 6.7, 6.894], [1.441, 1.261, 5.128], [3.885, 1.602, 7.005], [2.652, 0.342, 9.823], [1.178, 6.58, 4.077], [5.512, 7.836, 0.592], [3.683, 1.953, 3.966], [7.769, 10.074, 9.36], [1.492, 2.295, 2.633], [4.27, 6.71, 4.547], [6.383, 1.587, 5.053], [7.862, 4.0, 6.201], [2.841, 8.512, 9.99], [2.693, 8.8, 5.188], [10.747, 8.295, 5.997], [2.466, 5.892, 9.891], [4.807, 10.349, 0.203], [4.927, 1.633, 9.426], [9.788, 6.145, 2.3], [2.838, 3.367, 0.613], [8.214, 8.431, 6.616], [9.333, 6.06, 6.78], [3.102, 4.364, 3.157], [7.495, 4.535, 8.979], [4.825, 9.321, 2.699], [0.694, 7.603, 0.825], [9.316, 3.029, 1.999], [1.988, 9.637, 7.697], [8.957, 1.96, 4.522], [2.767, 3.67, 5.679], [7.222, 5.732, 0.372], [5.189, 5.661, 2.052], [0.186, 3.058, 10.001], [2.473, 10.629, 3.118], [8.764, 0.781, 0.504], [0.932, 4.745, 1.768], [4.527, 7.834, 7.04], [7.97, 4.865, 3.761], [9.234, 8.812, 0.208], [7.28, 7.158, 2.495], [0.964, 2.076, 7.602], [7.896, 10.332, 4.514], [4.484, 10.033, 8.36], [6.119, 8.493, 5.096], [5.159, 4.492, 10.22], [5.744, 3.199, 7.426], [7.644, 1.635, 8.396], [5.25, 4.031, 4.538], [4.362, 10.405, 5.516], [7.259, 3.039, 0.382], [2.7, 6.802, 1.906], [6.334, 6.104, 6.103], [7.077, 9.794, 1.196], [0.009, 7.233, 9.209], [3.235, 3.505, 8.639], [9.43, 0.013, 7.267], [7.309, 1.44, 2.589], [6.773, 10.517, 6.884], [9.549, 3.383, 7.644], [0.488, 9.687, 9.887], [10.302, 4.187, 5.064], [0.741, 4.675, 7.876], [8.867, 7.247, 4.474]], "Si": [[2.076, 3.673, 1.987], [6.747, 4.383, 10.413], [1.997, 9.743, 9.308], [10.632, 8.281, 10.426], [4.49, 2.623, 8.204], [3.785, 3.496, 4.436], [9.378, 7.504, 5.958], [8.159, 2.066, 1.336], [7.62, 1.102, 4.156], [8.224, 10.102, 0.107], [5.24, 7.243, 5.713], [2.199, 1.25, 3.69], [9.454, 4.466, 6.399], [4.305, 0.167, 9.647], [8.508, 6.38, 3.178], [5.519, 9.363, 1.266], [0.22, 3.248, 8.441], [7.275, 9.416, 5.702], [8.052, 0.161, 8.021], [6.271, 6.585, 1.362]]}}, "structure_relaxed_by_dft": {"cubic_cell_side_angstrom": 10.768, "positions_angstrom": {"Al": [[5.385, 0.689, 6.359], [1.482, 7.511, 5.413], [1.161, 6.113, 8.338], [2.284, 2.178, 6.396], [6.713, 4.654, 5.178], [7.449, 3.165, 7.756], [3.803, 6.06, 2.972], [2.349, 7.193, 0.211], [9.284, 3.481, 3.828], [3.644, 9.664, 3.967], [0.738, 6.399, 2.327], [3.419, 4.417, 10.028], [3.507, 9.309, 6.722]], "Li": [[10.139, 1.318, 6.091], [0.064, 9.675, 7.249], [10.241, 4.029, 0.741], [1.667, 1.889, 10.55], [1.45, 5.005, 5.362], [7.457, 5.953, 7.687], [4.716, 8.279, 8.956]], "O": [[1.78, 6.474, 6.779], [1.458, 1.307, 5.1], [3.968, 1.712, 6.945], [2.646, 0.372, 9.786], [1.171, 6.509, 4.025], [5.528, 7.863, 0.542], [3.698, 1.92, 3.86], [7.637, 10.081, 9.375], [1.502, 2.277, 2.552], [4.185, 6.583, 4.565], [6.376, 1.52, 5.203], [7.963, 4.066, 6.276], [2.888, 8.495, 9.946], [2.691, 8.718, 5.155], [10.742, 8.279, 5.963], [2.338, 5.848, 9.79], [4.853, 10.4, 0.152], [4.823, 1.826, 9.386], [9.74, 6.087, 2.241], [2.864, 3.361, 0.556], [8.195, 8.328, 6.558], [9.348, 6.046, 6.781], [3.139, 4.333, 3.099], [7.608, 4.383, 9.022], [4.752, 9.295, 2.653], [0.675, 7.574, 0.789], [9.264, 3.024, 2.101], [2.004, 9.593, 7.661], [8.915, 1.928, 4.59], [2.806, 3.671, 5.578], [7.207, 5.747, 0.341], [5.158, 5.688, 1.998], [0.174, 2.96, 10.025], [2.402, 10.552, 3.105], [8.704, 0.833, 0.549], [0.956, 4.725, 1.722], [4.489, 7.823, 7.023], [7.979, 4.844, 3.818], [9.176, 8.81, 0.196], [7.26, 7.128, 2.499], [1.064, 2.029, 7.615], [7.86, 10.233, 4.479], [4.517, 10.166, 8.247], [6.053, 8.366, 4.994], [5.148, 4.542, 10.117], [5.722, 3.527, 7.418], [7.169, 1.501, 8.047], [5.337, 3.961, 4.46], [4.326, 10.377, 5.495], [7.158, 3.044, 0.498], [2.678, 6.773, 1.856], [6.289, 6.063, 6.114], [7.052, 9.786, 1.27], [10.73, 7.196, 9.123], [3.175, 3.651, 8.48], [9.348, 0.039, 7.338], [7.233, 1.448, 2.674], [6.717, 10.223, 6.845], [9.446, 2.997, 7.611], [0.498, 9.643, 9.827], [10.359, 4.109, 5.154], [0.312, 4.585, 7.815], [8.911, 7.231, 4.421]], "Si": [[2.108, 3.661, 1.937], [6.73, 4.364, 10.386], [2.015, 9.708, 9.273], [10.552, 8.247, 10.345], [4.488, 2.812, 8.103], [3.861, 3.449, 4.364], [9.392, 7.44, 5.928], [8.09, 2.087, 1.437], [7.569, 1.078, 4.232], [8.168, 10.1, 0.153], [5.172, 7.158, 5.7], [2.188, 1.251, 3.647], [9.64, 4.412, 6.6], [4.302, 0.317, 9.576], [8.488, 6.33, 3.168], [5.488, 9.379, 1.243], [0.134, 3.035, 8.459], [7.24, 9.245, 5.604], [7.895, 0.078, 7.951], [6.263, 6.604, 1.334]]}}, "run_times": ["melt and quench on the learned potential PET-MAD-S 1.6 (with VASP's single points, to correct its pressure), 6 runs (102 to 103 atoms): 5,488 to 5,914 s each on 4 vCPUs (AMD EPYC).", "r²SCAN+rVV10 relaxation in VASP, 6 runs (102 to 103 atoms): 205 to 929 s each on 16 vCPUs (AMD EPYC, Intel Xeon).", "r²SCAN response to a field in VASP, 4 runs (102 to 103 atoms): 706 to 1,368 s each on 16 vCPUs (AMD EPYC).", "r²SCAN+rVV10 force constants in VASP, 4 runs (102 to 103 atoms): 566 to 777 s each on 16 vCPUs (AMD EPYC).", "r²SCAN+rVV10 elastic constants in VASP, 6 runs (102 to 103 atoms): 609 to 1,284 s each on 16 vCPUs (AMD EPYC, Intel Xeon).", "HSE06 levels in VASP, 4 runs (102 to 103 atoms): 101 to 231 s each on 16 vCPUs (AMD EPYC, Intel Xeon).", "r²SCAN optical spectrum in VASP, 4 runs (102 to 103 atoms): 498 to 847 s each on 16 vCPUs (AMD EPYC, Intel Xeon).", "r²SCAN response to a field in VASP (again, by damped steps, as the Born charges had missed their sum rule) (103 atoms): 2,486 s on 16 vCPUs (AMD EPYC)."]}